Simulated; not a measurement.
{"material": "PtBi on α-Ga₂O₃(0001)", "family": "contacts to zinc oxide and gallium oxide", "design": {"semiconductor": "alpha-Ga2O3", "face": "(0001)", "contact": "PtBi"}, "name": "PtBi on α-Ga₂O₃(0001)", "semiconductor": "alpha-Ga2O3", "semiconductor_face": "(0001)", "contact": "PtBi", "contact_structure": "relaxed from COD 9008911", "contact_space_group": "P6_3/mmc", "spin": "none, so any magnetic order is left out", "terminating_element": null, "segregated_element": null, "method": "Periodic cells of alternating semiconductor and contact, each with two interfaces and its own orientation of the contact, which takes the strain. The learned potential PET-MAD chose each cell's endings and arrangement. Our DFT code then relaxed all but the semiconductor's middle in r²SCAN (PAW, 480 eV). A barrier joins r²SCAN's Fermi level to the bulk's HSE06 band edges through the electrostatic potential in that middle, with spin–orbit coupling in the valence edge. It and the interface energy are means of the cell's two interfaces. The interface energy is against the bulk semiconductor and the strained contact, whose strain energy is the learned potential's, at the chemical potentials given, which are in the middle of any range that is left free, and against the pure element for any added atoms. That with no reservoir has each cell at the potentials that favour it least, of those that the two crystals allow. A relaxation has settled once its forces are under 0.12 eV/Å and the next step promises under 0.03 eV, or once they are under 0.35 eV/Å and two steps have gained under 0.03 eV.", "check_against_measurements": {"summary": "This method failed its comparison with measurements on such contacts. Against published electron barriers of 28 contacts on ZnO and β-Ga₂O₃, it was 0.57 eV off (root mean square), and 0.28 eV too low on average. The difference between two contacts was 0.75 eV off, which is worse than the 0.25 eV of predicting none, as it makes barriers vary with the metal far more than measured ones do. Compounds and interface energies are unchecked. That comparison came before the search was made to favour stoichiometric faces, and a rerun of most of its cases was still worse than predicting none. The calculated gaps of ZnO and β-Ga₂O₃ are only 2.50 and 4.19 eV, against a measured 3.35 (as quoted in Allen's thesis, University of Canterbury, 2008) and 4.88 (as quoted by Mock et al., Physical Review B 96, 245205, 2017), so hole barriers are probably too low. So these values are this method's, and aren't known to be a real contact's.", "properties": {}}, "notes": ["with one cell, the barrier is that of the arrangement found, and another search could give a different one", "every interface is clean and at 0 K; the search lets the outer 3 to 4 Å of each crystal mix, which for a reactive metal can take up most or all of the contact, as that may be only 11 Å thick", "the search is short and can miss the lowest arrangement, and the barriers have no image lowering or band bending", "the k-mesh is shifted to leave out the zone's centre, so states at a band's very edge aren't sampled; a negative barrier means that the Fermi level lies in the band, and its size is rough", "VASP supplied the band edges' small steps from the k-mesh to the true extrema, and the spin–orbit shift", "in choosing the cells, any more or less O than a stoichiometric face has was priced at whichever end of the semiconductor's range of chemical potentials favours it least"], "electron_barrier_eV": 1.59, "hole_barrier_eV": 3.04, "hse06_band_gap_eV": 4.62, "interface_energy_J_per_m2": 1.28, "interface_energy_with_no_reservoir_J_per_m2": 1.42, "values_are": "means over the cells", "cells_without_a_result": 0, "barrier_standard_error_eV": 0.27, "barrier_standard_error_is": "from the 0.27 eV by which such a contact's cells usually scatter", "chemical_potentials_against_the_elements_eV": {"Ga": -2.59, "O": -1.72, "Pt": -0.28, "Bi": -0.28}, "cells": [{"contact_face": "(0001)", "contact_strains_percent": [-1.4, -1.4], "area_angstrom2": 64.5, "formula": "Bi24Ga60O90Pt20", "electron_barrier_eV": 1.59, "hole_barrier_eV": 3.04, "interface_energy_J_per_m2": 1.28, "k_mesh": [4, 4, 1], "largest_force_eV_per_angstrom": 0.064, "relaxation_settled": true, "thickest_mixed_layer_angstrom": 0.0, "contact_atoms": 44, "contact_atoms_over_3.6_angstrom_from_the_semiconductors": 34, "structure_from_the_learned_potential": {"lattice_angstrom": [[0.0, 8.633, 0.0], [-7.476, -4.317, 0.0], [-1.222, 3.605, 39.622]], "species": ["Bi", "Bi", "Bi", "Bi", "Pt", "Pt", "Pt", "Pt", "Bi", "Bi", "Bi", "Bi", "Ga", "Ga", "Ga", "O", "O", "O", "O", "O", "O", "O", "O", "O", "Ga", "Ga", "Ga", "Ga", "Ga", "Ga", "O", "O", "O", "O", "O", "O", "O", "O", "O", "Ga", "Ga", "Ga", "Ga", "Ga", "Ga", "O", "O", "O", "O", "O", "O", "O", "O", "O", "Ga", "Ga", "Ga", "Ga", "Ga", "Ga", "O", "O", "O", "O", "O", "O", "O", "O", "O", "Ga", "Ga", "Ga", "Ga", "Ga", "Ga", "O", "O", "O", "O", "O", "O", "O", "O", "O", "Ga", "Ga", "Ga", "Ga", "Ga", "Ga", "O", "O", "O", "O", "O", "O", "O", "O", "O", "Ga", "Ga", "Ga", "Ga", "Ga", "Ga", "O", "O", "O", "O", "O", "O", "O", "O", "O", "Ga", "Ga", "Ga", "Ga", "Ga", "Ga", "O", "O", "O", "O", "O", "O", "O", "O", "O", "Ga", "Ga", "Ga", "Ga", "Ga", "Ga", "O", "O", "O", "O", "O", "O", "O", "O", "O", "Ga", "Ga", "Ga", "Ga", "Ga", "Ga", "O", "O", "O", "O", "O", "O", "O", "O", "O", "Ga", "Ga", "Ga", "Bi", "Bi", "Bi", "Bi", "Pt", "Pt", "Pt", "Pt", "Bi", "Bi", "Bi", "Bi", "Pt", "Pt", "Pt", "Pt", "Bi", "Bi", "Bi", "Bi", "Pt", "Pt", "Pt", "Pt", "Bi", "Bi", "Bi", "Bi", "Pt", "Pt", "Pt", "Pt"], "cartesian_positions_angstrom": [[-2.495, 4.309, -16.716], [-2.682, -0.011, -16.509], [-6.135, -1.998, -16.499], [-6.136, 1.994, -16.508], [-1.277, 2.179, -15.401], [-1.26, 6.421, -15.38], [-4.945, 4.323, -15.398], [-4.984, -0.008, -14.523], [-7.477, 4.31, -14.285], [-0.24, 4.267, -13.821], [-3.645, 2.378, -13.825], [-3.59, 6.276, -13.816], [-4.983, -0.0, -11.922], [-7.475, 4.317, -11.619], [-2.491, 4.322, -10.82], [-4.065, -1.478, -11.272], [-4.163, 1.532, -11.27], [-6.718, -0.058, -11.266], [-1.576, 2.818, -11.248], [-1.645, 5.864, -11.256], [-4.251, 4.272, -11.251], [-6.532, 2.826, -11.224], [-1.762, -0.069, -11.227], [-6.654, -2.753, -11.226], [-5.001, -2.853, -10.346], [-2.505, 1.412, -10.347], [-7.443, 1.441, -10.347], [-7.466, -1.467, -10.007], [-2.469, -1.416, -10.01], [-5.012, 2.883, -10.006], [-3.371, 5.716, -9.085], [-3.266, 2.842, -9.072], [-0.83, 4.381, -9.074], [-5.75, -1.566, -8.985], [-3.245, 0.114, -8.987], [-0.766, 7.07, -8.973], [-5.738, 4.434, -8.97], [-0.967, 1.445, -8.972], [-5.951, 1.446, -8.986], [-4.983, -0.001, -8.171], [-7.477, -4.318, -8.144], [-2.491, 4.316, -8.024], [-5.023, -2.882, -7.556], [-2.471, 1.41, -7.561], [-7.46, 1.471, -7.56], [-4.006, 4.34, -6.723], [-1.714, 5.617, -6.722], [-1.753, 2.992, -6.722], [-4.216, 1.317, -6.755], [-6.508, 0.005, -6.756], [-4.224, -1.326, -6.758], [-1.507, -0.011, -6.722], [-6.712, 3.016, -6.722], [-6.733, -3.006, -6.72], [0.0, 2.883, -5.907], [-2.496, -1.441, -5.908], [-4.979, 2.874, -5.908], [-4.984, -0.0, -5.318], [-7.477, -4.316, -5.296], [-2.492, 4.317, -5.252], [-3.25, -0.128, -4.498], [-0.759, 1.573, -4.486], [-3.475, 2.874, -4.488], [-5.735, 4.187, -4.487], [-3.249, 5.889, -4.487], [-5.96, -1.438, -4.499], [-0.751, 4.186, -4.487], [-5.741, 1.565, -4.498], [-0.981, 7.19, -4.487], [-2.492, 1.439, -3.657], [-4.984, -2.878, -3.657], [0.0, 5.755, -3.657], [0.0, 2.878, -3.064], [-2.492, -1.439, -3.064], [-4.984, 2.878, -3.064], [-6.72, 0.128, -2.24], [-1.736, 2.75, -2.24], [-6.498, -2.878, -2.24], [-1.736, 0.128, -2.24], [-4.228, -1.567, -2.24], [-1.513, 5.755, -2.24], [-4.228, 4.445, -2.24], [-6.72, 2.75, -2.24], [-4.005, 1.439, -2.24], [-4.984, 0.0, -1.417], [-7.476, -4.316, -1.417], [-2.492, 4.316, -1.417], [-2.492, 1.439, -0.823], [-4.984, 5.755, -0.823], [-7.476, 1.439, -0.823], [-0.757, 1.311, 0.0], [-5.741, -1.311, 0.0], [-0.979, 4.316, 0.0], [-3.249, 5.627, 0.0], [-0.757, 7.322, 0.0], [-3.471, 0.0, 0.0], [-5.741, 1.311, 0.0], [-3.249, 3.006, 0.0], [-5.963, 4.316, 0.0], [0.0, 2.878, 0.823], [-2.492, -1.439, 0.823], [-4.984, 2.878, 0.823], [-4.984, 0.0, 1.417], [-7.476, -4.316, 1.417], [-2.492, 4.316, 1.417], [-4.228, 1.567, 2.24], [-6.72, -0.128, 2.24], [-4.005, -1.439, 2.24], [-6.72, -2.75, 2.24], [-1.736, -0.128, 2.24], [-6.498, 2.878, 2.24], [-1.736, 5.884, 2.24], [-4.228, 4.188, 2.24], [-1.513, 2.878, 2.24], [-2.492, 1.439, 3.064], [-4.984, -2.878, 3.064], [0.0, 5.755, 3.064], [0.0, 2.878, 3.657], [-2.492, -1.439, 3.657], [-4.984, 2.878, 3.657], [-5.726, -1.557, 4.488], [-3.257, 0.122, 4.501], [-5.966, 1.447, 4.478], [-0.761, 7.058, 4.478], [-5.757, 4.453, 4.488], [-0.968, 1.435, 4.502], [-3.25, 2.76, 4.502], [-0.748, 4.445, 4.478], [-3.469, 5.738, 4.488], [-4.999, 0.026, 5.316], [-7.492, -4.343, 5.315], [-2.462, 4.316, 5.316], [-2.492, 1.44, 5.916], [-4.984, -2.877, 5.818], [0.0, 5.756, 5.903], [-6.708, 3.003, 6.727], [-6.507, -0.008, 6.728], [-1.738, 5.64, 6.729], [-1.721, 2.999, 6.737], [-1.525, -0.006, 6.737], [-4.228, 1.326, 6.737], [-4.207, -1.39, 6.824], [-4.085, 4.34, 6.824], [-6.658, -2.946, 6.828], [-0.011, 2.905, 7.757], [-5.0, 2.856, 7.757], [-2.465, -1.441, 7.757], [-4.968, 0.031, 8.1], [-0.034, -0.001, 8.099], [-2.475, 4.288, 8.099], [-5.714, 1.513, 8.976], [-0.946, 7.249, 8.979], [-0.821, 4.193, 8.982], [-5.831, 4.204, 9.011], [-5.905, -1.366, 9.011], [-3.218, 5.799, 9.011], [-0.754, 1.497, 9.025], [-3.312, -0.093, 9.026], [-3.409, 2.915, 9.024], [-0.001, 5.757, 9.368], [-4.986, -2.877, 8.677], [-2.491, 1.44, 9.672], [-3.808, -0.942, 11.604], [-7.229, -2.835, 11.597], [-3.858, 3.794, 11.605], [-7.454, 1.446, 12.043], [-2.478, 1.441, 12.288], [-6.186, -0.738, 13.167], [-2.503, 5.75, 13.174], [-6.198, 3.649, 13.153], [-4.776, 1.446, 14.269], [-1.318, 3.432, 14.264], [-1.319, -0.553, 14.272], [-4.963, 5.764, 14.479], [-2.473, 1.44, 15.867], [-6.21, -0.709, 15.92], [-2.468, 5.768, 15.923], [-6.22, 3.587, 15.894], [-7.48, -2.872, 17.285], [-3.708, -0.694, 17.302], [-7.459, 1.437, 17.195], [-3.702, 3.582, 17.283], [-2.463, 1.458, 18.733], [-6.239, -0.702, 18.696], [-2.442, 5.743, 18.697], [-6.219, 3.583, 18.658], [-1.223, 3.605, 20.195], [-4.98, 1.46, 20.104], [-1.202, 7.915, 20.106], [-4.975, 5.738, 20.088], [-2.466, 1.462, 21.501], [-6.218, -0.722, 21.473], [-2.476, 5.75, 21.472], [-6.208, 3.604, 21.522]]}, "structure_relaxed_in_r2scan": {"lattice_angstrom": [[0.0, 8.633, 0.0], [-7.476, -4.317, 0.0], [-1.202, 3.657, 39.656]], "species": ["Bi", "Bi", "Bi", "Bi", "Pt", "Pt", "Pt", "Pt", "Bi", "Bi", "Bi", "Bi", "Ga", "Ga", "Ga", "O", "O", "O", "O", "O", "O", "O", "O", "O", "Ga", "Ga", "Ga", "Ga", "Ga", "Ga", "O", "O", "O", "O", "O", "O", "O", "O", "O", "Ga", "Ga", "Ga", "Ga", "Ga", "Ga", "O", "O", "O", "O", "O", "O", "O", "O", "O", "Ga", "Ga", "Ga", "Ga", "Ga", "Ga", "O", "O", "O", "O", "O", "O", "O", "O", "O", "Ga", "Ga", "Ga", "Ga", "Ga", "Ga", "O", "O", "O", "O", "O", "O", "O", "O", "O", "Ga", "Ga", "Ga", "Ga", "Ga", "Ga", "O", "O", "O", "O", "O", "O", "O", "O", "O", "Ga", "Ga", "Ga", "Ga", "Ga", "Ga", "O", "O", "O", "O", "O", "O", "O", "O", "O", "Ga", "Ga", "Ga", "Ga", "Ga", "Ga", "O", "O", "O", "O", "O", "O", "O", "O", "O", "Ga", "Ga", "Ga", "Ga", "Ga", "Ga", "O", "O", "O", "O", "O", "O", "O", "O", "O", "Ga", "Ga", "Ga", "Ga", "Ga", "Ga", "O", "O", "O", "O", "O", "O", "O", "O", "O", "Ga", "Ga", "Ga", "Bi", "Bi", "Bi", "Bi", "Pt", "Pt", "Pt", "Pt", "Bi", "Bi", "Bi", "Bi", "Pt", "Pt", "Pt", "Pt", "Bi", "Bi", "Bi", "Bi", "Pt", "Pt", "Pt", "Pt", "Bi", "Bi", "Bi", "Bi", "Pt", "Pt", "Pt", "Pt"], "cartesian_positions_angstrom": [[-2.484, 4.326, -16.754], [-2.658, -0.001, -16.602], [-6.122, -1.958, -16.521], [-6.133, 2.022, -16.602], [-1.288, 2.17, -15.396], [-1.257, 6.413, -15.378], [-4.95, 4.325, -15.397], [-4.984, 0.002, -14.522], [-7.492, 4.285, -14.298], [-0.217, 4.251, -13.867], [-3.682, 2.333, -13.842], [-3.623, 6.289, -13.871], [-4.984, -0.004, -11.897], [-7.474, 4.318, -11.623], [-2.491, 4.321, -10.889], [-4.071, -1.468, -11.23], [-4.165, 1.524, -11.24], [-6.709, -0.056, -11.23], [-1.569, 2.812, -11.227], [-1.644, 5.871, -11.23], [-4.258, 4.271, -11.229], [-6.533, 2.83, -11.197], [-1.756, -0.068, -11.199], [-6.655, -2.758, -11.2], [-5.003, -2.852, -10.328], [-2.502, 1.41, -10.329], [-7.442, 1.444, -10.33], [-7.46, -1.462, -9.994], [-2.476, -1.414, -9.996], [-5.01, 2.879, -9.993], [-3.388, 5.732, -9.046], [-3.266, 2.828, -9.044], [-0.816, 4.388, -9.044], [-5.754, -1.564, -8.959], [-3.246, 0.115, -8.964], [-0.773, 7.069, -8.951], [-5.735, 4.428, -8.952], [-0.966, 1.456, -8.95], [-5.95, 1.45, -8.962], [-4.984, -0.0, -8.162], [-7.477, -4.316, -8.144], [-2.492, 4.317, -8.037], [-5.016, -2.882, -7.554], [-2.475, 1.412, -7.554], [-7.463, 1.465, -7.555], [-4.006, 4.338, -6.712], [-1.716, 5.618, -6.712], [-1.755, 2.993, -6.713], [-4.216, 1.317, -6.735], [-6.508, 0.007, -6.735], [-4.23, -1.325, -6.736], [-1.507, -0.006, -6.708], [-6.719, 3.013, -6.709], [-6.728, -3.008, -6.707], [-0.0, 2.881, -5.907], [-2.496, -1.44, -5.908], [-4.983, 2.876, -5.908], [-4.984, 0.0, -5.316], [-7.476, -4.317, -5.298], [-2.492, 4.316, -5.263], [-3.252, -0.129, -4.485], [-0.757, 1.571, -4.476], [-3.475, 2.877, -4.478], [-5.737, 4.187, -4.476], [-3.247, 5.887, -4.477], [-5.962, -1.437, -4.486], [-0.754, 4.186, -4.477], [-5.739, 1.565, -4.485], [-0.982, 7.191, -4.478], [-2.492, 1.439, -3.657], [-4.984, -2.878, -3.657], [0.0, 5.755, -3.657], [0.0, 2.878, -3.064], [-2.492, -1.439, -3.064], [-4.984, 2.878, -3.064], [-6.72, 0.128, -2.24], [-1.736, 2.75, -2.24], [-6.498, -2.878, -2.24], [-1.736, 0.128, -2.24], [-4.228, -1.567, -2.24], [-1.513, 5.755, -2.24], [-4.228, 4.445, -2.24], [-6.72, 2.75, -2.24], [-4.005, 1.439, -2.24], [-4.984, 0.0, -1.417], [-7.476, -4.316, -1.417], [-2.492, 4.316, -1.417], [-2.492, 1.439, -0.823], [-4.984, 5.755, -0.823], [-7.476, 1.439, -0.823], [-0.757, 1.311, 0.0], [-5.741, -1.311, 0.0], [-0.979, 4.316, 0.0], [-3.249, 5.627, 0.0], [-0.757, 7.322, 0.0], [-3.471, 0.0, 0.0], [-5.741, 1.311, 0.0], [-3.249, 3.006, 0.0], [-5.963, 4.316, 0.0], [0.0, 2.878, 0.823], [-2.492, -1.439, 0.823], [-4.984, 2.878, 0.823], [-4.984, 0.0, 1.417], [-7.476, -4.316, 1.417], [-2.492, 4.316, 1.417], [-4.228, 1.567, 2.24], [-6.72, -0.128, 2.24], [-4.005, -1.439, 2.24], [-6.72, -2.75, 2.24], [-1.736, -0.128, 2.24], [-6.498, 2.878, 2.24], [-1.736, 5.884, 2.24], [-4.228, 4.188, 2.24], [-1.513, 2.878, 2.24], [-2.492, 1.439, 3.064], [-4.984, -2.878, 3.064], [0.0, 5.755, 3.064], [0.0, 2.878, 3.657], [-2.492, -1.439, 3.657], [-4.984, 2.878, 3.657], [-5.724, -1.557, 4.477], [-3.26, 0.123, 4.488], [-5.968, 1.443, 4.467], [-0.758, 7.06, 4.467], [-5.758, 4.454, 4.477], [-0.968, 1.431, 4.487], [-3.248, 2.761, 4.488], [-0.751, 4.447, 4.466], [-3.47, 5.736, 4.477], [-4.999, 0.025, 5.312], [-7.49, -4.342, 5.313], [-2.464, 4.316, 5.312], [-2.492, 1.438, 5.913], [-4.984, -2.878, 5.818], [0.0, 5.755, 5.903], [-6.703, 3.002, 6.714], [-6.51, -0.015, 6.713], [-1.741, 5.642, 6.714], [-1.721, 3.001, 6.717], [-1.526, -0.011, 6.719], [-4.23, 1.324, 6.72], [-4.206, -1.384, 6.803], [-4.08, 4.334, 6.802], [-6.667, -2.952, 6.802], [-0.016, 2.9, 7.751], [-4.998, 2.852, 7.752], [-2.464, -1.44, 7.751], [-4.972, 0.028, 8.087], [-0.034, -0.004, 8.088], [-2.474, 4.288, 8.086], [-5.719, 1.507, 8.955], [-0.942, 7.242, 8.957], [-0.82, 4.195, 8.959], [-5.831, 4.198, 8.99], [-5.908, -1.37, 8.99], [-3.216, 5.799, 8.99], [-0.766, 1.495, 8.991], [-3.31, -0.088, 9.002], [-3.404, 2.905, 8.991], [-0.001, 5.753, 9.377], [-4.985, -2.88, 8.693], [-2.49, 1.441, 9.656], [-3.787, -0.901, 11.608], [-7.257, -2.822, 11.634], [-3.845, 3.775, 11.638], [-7.453, 1.461, 12.056], [-2.488, 1.43, 12.286], [-6.183, -0.739, 13.159], [-2.516, 5.74, 13.162], [-6.213, 3.648, 13.142], [-4.812, 1.43, 14.362], [-1.347, 3.388, 14.286], [-1.336, -0.592, 14.363], [-4.986, 5.735, 14.516], [-2.483, 1.436, 15.934], [-6.232, -0.694, 15.933], [-2.452, 5.758, 15.934], [-6.229, 3.583, 15.899], [-7.47, -2.84, 17.294], [-3.708, -0.683, 17.306], [-7.447, 1.47, 17.211], [-3.69, 3.613, 17.294], [-2.46, 1.477, 18.761], [-6.254, -0.669, 18.709], [-2.418, 5.752, 18.71], [-6.213, 3.603, 18.658], [-1.226, 3.613, 20.207], [-4.983, 1.469, 20.127], [-1.203, 7.921, 20.126], [-4.965, 5.766, 20.112], [-2.444, 1.501, 21.52], [-6.222, -0.676, 21.486], [-2.442, 5.775, 21.486], [-6.19, 3.648, 21.486]]}}], "notes_on_the_results": {"notes": ["the search could add or remove atoms at the chemical potentials given, as if from a reservoir, and the interface energy includes what that gained; had the two crystals been their only source, with pure elements left over, the same cells would give 1.42 J/m², or less if those elements reacted in turn"]}, "run_times": ["structure search with the learned potential PET-MAD (194 atoms): 1,470 s on 16 vCPUs (AMD EPYC).", "r²SCAN relaxation in our DFT code (194 atoms): 494 s on 16 vCPUs (Intel Xeon).", "r²SCAN single point in our DFT code (194 atoms): 1,882 s on 16 vCPUs (Intel Xeon)."]}